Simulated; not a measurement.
{"formula": "BiSbTe2", "space_group": "P3m1", "property": "electric field gradients and quadrupole couplings", "method": {"name": "r²SCAN+rVV10", "program": "dft", "known_error": "These runs use's own PAW data, which differ from the ground state's."}, "notes": ["Spin–orbit coupling is left out, which can move the gradients at and beside Bi, Sb and Te. In our tests it moved some heavy elements' by next to nothing, and Bi's in Bi₂Se₃ by over half."], "caution": "The crystal's structure or ground state is in some doubt; see the notes after the results.", "values": {"sites": {"Bi1": {"Vzz_1e21_V_per_m2": 2.81, "asymmetry": 0.0, "Vzz_axis": "along c", "isotope": "209Bi", "quadrupole_coupling_size_MHz": 28.6, "highest_NQR_line_MHz": 4.77}, "Bi2": {"Vzz_1e21_V_per_m2": 2.5, "asymmetry": 0.0, "Vzz_axis": "along c", "isotope": "209Bi", "quadrupole_coupling_size_MHz": 25.5, "highest_NQR_line_MHz": 4.25}, "Bi3": {"Vzz_1e21_V_per_m2": -7.45, "asymmetry": 0.0, "Vzz_axis": "along c", "isotope": "209Bi", "quadrupole_coupling_size_MHz": 76.1, "highest_NQR_line_MHz": 12.7}, "Sb1": {"Vzz_1e21_V_per_m2": 1.05, "asymmetry": 0.0, "isotope": "121Sb", "quadrupole_coupling_size_MHz": 13.8, "highest_NQR_line_MHz": 4.13}, "Sb2": {"Vzz_1e21_V_per_m2": 0.72, "asymmetry": 0.0, "isotope": "121Sb", "quadrupole_coupling_size_MHz": 9.47, "highest_NQR_line_MHz": 2.84}, "Sb3": {"Vzz_1e21_V_per_m2": -6.7, "asymmetry": 0.0, "isotope": "121Sb", "quadrupole_coupling_size_MHz": 88.0, "highest_NQR_line_MHz": 26.4}, "Te1": {"Vzz_1e21_V_per_m2": 0.33, "asymmetry": 0.0}, "Te2": {"Vzz_1e21_V_per_m2": 14.1, "asymmetry": 0.0}, "Te3": {"Vzz_1e21_V_per_m2": -4.64, "asymmetry": 0.0}, "Te4": {"Vzz_1e21_V_per_m2": -0.23, "asymmetry": 0.0}, "Te5": {"Vzz_1e21_V_per_m2": -3.91, "asymmetry": 0.0}, "Te6": {"Vzz_1e21_V_per_m2": 14.4, "asymmetry": 0.0}}}, "structure": {"cell": {"a": 4.308, "c": 25.653}, "sites": [["Bi", "1a", 0, 0, 0], ["Bi", "1a", 0, 0, 0.2541], ["Bi", "1b", "1/3", "2/3", 0.5958], ["Sb", "1a", 0, 0, 0.4152], ["Sb", "1a", 0, 0, 0.8389], ["Sb", "1c", "2/3", "1/3", 0.6594], ["Te", "1b", "1/3", "2/3", 0.0686], ["Te", "1b", "1/3", "2/3", 0.3376], ["Te", "1b", "1/3", "2/3", 0.7734], ["Te", "1c", "2/3", "1/3", 0.1858], ["Te", "1c", "2/3", "1/3", 0.4812], ["Te", "1c", "2/3", "1/3", 0.9179]], "relaxed_in": "r²SCAN+rVV10", "starting_structure": "a calculated one from the Materials Project"}, "ground_state": {"method": "r²SCAN+rVV10", "program": "dft", "energy_above_hull_meV_per_atom": 51, "magnetic_order": "none"}, "notes_on_the_results": {"notes": ["The gradients are for atoms at rest. Vzz is the tensor's principal value of largest size. A coupling is the size of eQVzz/h, for the isotope's tabulated quadrupole moment Q (Stone, IAEA, INDC(NDS)-0833, 2021, and for Bi arXiv:2503.19488). A site's number counts its element's sites in the structure's order.", "By Löwdin's projections in the DFT code, Bi1's p orbital along the axis of Vzz holds 0.86 electrons, and the two across it 0.88 each on average; Bi2's p orbital along the axis of Vzz holds 0.86 electrons, and the two across it 0.88 each on average; Bi3's p orbital along the axis of Vzz holds 1.06 electrons, and the two across it 0.98 each on average. These counts move charge from anions to cations, so they compare only between sites with like neighbours, and to about 0.03 electron. In our tests an imbalance of under 0.2 electron followed the gradient poorly.", "At Sb1, Sb2, Sb3, Te1, Te2, Te3, Te4, Te5 and Te6, a coarser mesh of k-points may change the gradient by up to a quarter, or by 0.04 × 10²¹ V/m² where it is small.", "The remaining notes are on the crystal's structure and ground state.", "The ground state's bands, in r²SCAN+rVV10, touch or overlap only slightly, and that functional can close a real gap.", "Spin–orbit coupling takes the ground state's density of states at the Fermi level from 0.01 to 0.05 per eV per atom."]}, "run_times": {"this_property": ["r²SCAN+rVV10 single point with electric field gradients (12 atoms, 450 k-points): 71 s on 4 vCPUs (Intel Xeon).", "r²SCAN+rVV10 single point with electric field gradients on a coarser k-mesh as a check (12 atoms, 288 k-points): 53 s on 4 vCPUs (Intel Xeon).", "r²SCAN+rVV10 single point (12 atoms, 144 k-points): 77 s on 4 vCPUs (Intel Xeon).", "Together these used 13 vCPU-minutes."]}}